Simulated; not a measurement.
{"formula": "Ca2Pd7InP3", "space_group": "I-4m2", "property": "relaxed structure and formation energy", "method": {"name": "r²SCAN", "program": "dft", "known_error": "On compounds other than oxides and halides in our tests, it missed measured formation enthalpies by 0.06 eV per atom and volumes by 1.6% on average. Its competing phases and elements may have used any of our builds. Put on one zero, their energies agreed within 0.13 meV per atom in nine of ten, but about one magnetic run in fifty ended in another state."}, "notes": ["A learned potential took the relaxation's first steps, and DFT finished it. No distortion of lower symmetry was looked for, except any that an order of spins or orbitals brings, so the crystal may be unstable against one.", "The hull is built from a list of measured and predicted phases of these elements, in the same method. Most of those were relaxed by a learned potential and then loosely by DFT, which in a few left the potential's cell as it was.", "In our tests the cohesive energies of 22 transition metals missed by 0.4 eV per atom on average, and a compound carries its elements' errors in proportion.", "The states at the Fermi level are averaged over about 0.1 eV.", "A label such as Pd1 counts that element's sites, in the structure's order.", "Our list of phases has no other structure of this formula, so none was compared."], "structure": {"cell": {"a": 4.109, "c": 26.459}, "sites": [["Ca", "4e", 0, 0, 0.3344], ["Pd", "2a", 0, 0, 0], ["Pd", "4e", 0, 0, 0.21], ["Pd", "4f", 0, 0.5, 0.0739], ["Pd", "4f", 0, 0.5, 0.5753], ["In", "2b", 0, 0, 0.5], ["P", "2c", 0, 0.5, 0.25], ["P", "4e", 0, 0, 0.122]], "relaxed_in": "r²SCAN", "before_relaxation": {"source": "a guess, made by putting other elements into a structure that a learned potential had relaxed, and scaling its cell", "space_group": "I-4m2", "cell": {"a": 4.092, "c": 27.426}, "sites": [["Ca", "4e", 0, 0, 0.3322], ["Pd", "2a", 0, 0, 0], ["Pd", "4e", 0, 0, 0.2085], ["Pd", "4f", 0, 0.5, 0.0768], ["Pd", "4f", 0, 0.5, 0.5777], ["In", "2b", 0, 0, 0.5], ["P", "2c", 0, 0.5, 0.25], ["P", "4e", 0, 0, 0.1236]]}}, "values": {"formation_energy_eV_per_atom": -0.879, "energy_above_hull_meV_per_atom": 0, "cohesive_energy_eV_per_atom": 4.37, "band_gap_eV": 0.0, "states_at_fermi_level_per_eV_per_atom": 0.41, "unenhanced_sommerfeld_coefficient_mJ_per_K2_per_mol_of_atoms": 0.95, "density_g_per_cm3": 7.68, "volume_Å3_per_atom": 17.18, "magnetic_order": "none", "dimensions_of_bonding": 3, "is_polar": false, "nearest_neighbours_Å": {"Pd–P": 2.31, "Pd–In": 2.84, "Pd–Pd": 2.84, "Ca–P": 3.03}, "neighbours": {"Ca": "6 P (2 at 3.03 and 4 at 3.13 Å) and 8 Pd (4 at 3.13, 2 at 3.15 and 2 at 3.18 Å) [CaP₆ trigonal prism]", "Pd1": "8 Pd (4 at 2.84 and 4 at 2.86 Å) and 4 In at 2.91 Å", "Pd2": "3 P (2 at 2.31 and 1 at 2.33 Å) [PdP₃ trigonal plane]", "Pd3 and Pd4": "2 P at 2.40 to 2.42 Å (116 to 118° apart), 6 Pd at 2.84 to 2.91 Å and 2 In at 2.84 to 2.86 Å", "In": "12 Pd (4 at 2.84, 4 at 2.86 and 4 at 2.91 Å) [cuboctahedron]", "P1": "4 Pd at 2.31 Å and 4 Ca at 3.03 Å", "P2": "5 Pd (1 at 2.33, 2 at 2.40 and 2 at 2.42 Å) and 4 Ca at 3.13 Å"}, "lowest_mixture_of_other_formulas": [{"formula": "Pd5InP", "space_group": "P4/mmm", "share_of_atoms": 0.538, "formation_energy_eV_per_atom": -0.603, "structure_is_from": "the Materials Project"}, {"formula": "CaPdP", "space_group": "Pmc2_1", "share_of_atoms": 0.462, "formation_energy_eV_per_atom": -1.133, "structure_is_by_analogy": true}], "energy_above_that_mixture_meV_per_atom": -32}, "notes_on_the_results": {"notes": ["Through its 6 P, Ca shares faces with 2 Ca, edges with 2 Ca and 9 Pd, and corners with 8 Ca (Ca–P–Ca 123 to 137°) and 10 Pd. Through its 3 P, Pd2 shares edges with 5 Ca, and corners with 2 Ca and 10 Pd (Pd–P–Pd 102 to 125°). Through their 2 P, Pd3 and Pd4 each share edges with 2 Ca, and corners with 4 Ca and 8 Pd (Pd–P–Pd 74 to 122°). That count leaves out In.", "The formation energy is relative to fcc Ca, fcc Pd (ferromagnetic in r²SCAN, unlike the real metal; the moments lower that metal by about 10 meV per Pd atom), tetragonal In and black P (measured enthalpies usually start from red P or else from white P, which lies higher).", "No lower state came from starting with parallel spins."]}, "run_times": {"relaxation_and_ground_state": ["The learned potential PET-MAD, first guess at the structure, which DFT may not use (13 atoms): 12 s on 4 vCPUs (AMD EPYC).", "r²SCAN single point, 5 runs (13 atoms): from 17 s (144 k-points, light settings) to 31 s (400 k-points) on 4 vCPUs (AMD EPYC), summing to 1.9 min.", "r²SCAN relaxation (13 atoms, 243 k-points, 5 steps): 14 s on 16 vCPUs (AMD EPYC).", "r²SCAN single point with band energies (13 atoms, 200 k-points, bands at 106 k-points): 18 s on 16 vCPUs (AMD EPYC).", "Together these used 17 vCPU-minutes."]}}